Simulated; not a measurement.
{"formula": "NiP4O11", "space_group": "P-1", "property": "relaxed structure and formation energy", "method": {"name": "r²SCAN+U (U = 2.4 eV on Ni)", "program": "dft", "known_error": "On oxides and halides with a U in our tests, it missed measured formation enthalpies by 0.03 eV per atom and volumes by 1% on average. Its competing phases and elements may have used any of our builds. Put on one zero, their energies agreed within 0.13 meV per atom in nine of ten, but about one magnetic run in fifty ended in another state."}, "notes": ["A learned potential took the relaxation's first steps, and DFT finished it. No distortion of lower symmetry was looked for, except any that an order of spins or orbitals brings, so the crystal may be unstable against one.", "The hull is built from a list of measured and predicted phases of these elements, in the same method. Most of those were relaxed by a learned potential and then loosely by DFT, which in a few left the potential's cell as it was.", "The energies of the metals with a U, and of O₂, F₂ and Cl₂, each have a shift that is fitted to measured formation enthalpies.", "A label such as Ni1 counts that element's sites, in the structure's order.", "The formation energy is relative to Ni's fitted energy, black P (measured enthalpies usually start from red P or else from white P, which lies higher) and O₂'s fitted energy.", "A real form can lie above another if it is made at high pressure or temperature. DFT can also misrank two forms, as r²SCAN puts rutile above anatase, and hcp Co above bcc.", "In our tests on oxides of divalent Mn or Ni, the gap in r²SCAN with a U was mostly too narrow, by up to 1.8 eV.", "r²SCAN+U can choose the wrong magnetic order, or give one to a crystal that really has none."], "caution": "Some of these results are doubtful; see the notes after them.", "values": {"formation_energy_eV_per_atom": -2.222, "energy_above_hull_meV_per_atom": 6, "band_gap_eV": 4.61, "gap_is_direct": false, "least_direct_gap_eV": 4.79, "density_g_per_cm3": 3.04, "volume_Å3_per_atom": 12.23, "magnetic_order": "ferromagnetic", "kind_of_order_is_decided_in_this_method": false, "net_moment_μB_per_formula_unit": 2.0, "dimensions_of_bonding": 3, "is_polar": false, "nearest_neighbours_Å": {"P–O": 1.45, "Ni–O": 1.98}, "neighbours": {"Ni1 and Ni2": "6 O at 1.98 to 2.19 Å [NiO₆ octahedron, angles 82 to 97°]", "P1, P2, P3, P4, P5, P6, P7 and P8": "4 O at 1.45 to 1.64 Å", "O1, O2, O4, O8, O9, O10, O11, O14, O15, O17, O18 and O22": "1 P at 1.45 to 1.48 Å and 1 Ni at 1.98 to 2.19 Å (P–O–Ni 125 to 157°)", "O3, O5, O6, O7, O12, O13, O16, O19, O20 and O21": "2 P at 1.55 to 1.64 Å (129 to 150° apart)"}, "lowest_mixture_of_other_formulas": [{"formula": "NiP2O6", "space_group": "C2/c", "share_of_atoms": 0.562, "formation_energy_eV_per_atom": -2.218, "structure_is_from": "our own calculations"}, {"formula": "P2O5", "space_group": "Pnma", "share_of_atoms": 0.438, "formation_energy_eV_per_atom": -2.224, "structure_is_from": "the Materials Project"}], "energy_above_that_mixture_meV_per_atom": -1}, "measured": ["Measured at an unlisted temperature: a = 9.074 Å, b = 9.106 Å, c = 10.581 Å, α = 108.95°, β = 108.14° and γ = 90.91° (Funke et al., Zeitschrift für anorganische und allgemeine Chemie 630, 1040, 2004; COD 1537181). The relaxed volume is 0.5% larger. In the measured cell, the relaxed fractional coordinates put every atom within 0.03 Å of its measured place.", "Measured: volume 12.17 Å³/atom (diffraction)."], "structure": {"cell": {"a": 9.082, "b": 9.118, "c": 10.604, "alpha": 108.9, "beta": 108.04, "gamma": 91.09}, "sites": [["Ni", "2i", 0.2296, 0.2716, 0.0037], ["Ni", "2i", 0.256, 0.7823, 0.5182], ["P", "2i", 0.0902, 0.9011, 0.257], ["P", "2i", 0.0919, 0.2272, 0.4136], ["P", "2i", 0.0915, 0.4502, 0.2548], ["P", "2i", 0.2399, 0.5725, 0.8892], ["P", "2i", 0.2618, 0.917, 0.0553], ["P", "2i", 0.4139, 0.1088, 0.786], ["P", "2i", 0.435, 0.2498, 0.573], ["P", "2i", 0.442, 0.5915, 0.7268], ["O", "2i", 0.031, 0.7597, 0.5238], ["O", "2i", 0.0607, 0.2008, 0.8103], ["O", "2i", 0.0685, 0.0839, 0.2754], ["O", "2i", 0.0817, 0.3352, 0.1159], ["O", "2i", 0.0878, 0.5203, 0.7557], ["O", "2i", 0.1316, 0.3692, 0.3745], ["O", "2i", 0.1779, 0.8617, 0.1416], ["O", "2i", 0.1953, 0.6, 0.3236], ["O", "2i", 0.1955, 0.0353, 0.9974], ["O", "2i", 0.2023, 0.9099, 0.3945], ["O", "2i", 0.2451, 0.5102, 0.0012], ["O", "2i", 0.2509, 0.2237, 0.5286], ["O", "2i", 0.2617, 0.7584, 0.9354], ["O", "2i", 0.2898, 0.9808, 0.6873], ["O", "2i", 0.313, 0.6476, 0.6381], ["O", "2i", 0.3723, 0.5245, 0.8248], ["O", "2i", 0.3907, 0.2337, 0.9053], ["O", "2i", 0.4059, 0.312, 0.1877], ["O", "2i", 0.436, 0.9707, 0.1513], ["O", "2i", 0.479, 0.4301, 0.6293], ["O", "2i", 0.4886, 0.1955, 0.7029], ["O", "2i", 0.4976, 0.8236, 0.5375]], "relaxed_in": "r²SCAN+U (U = 2.4 eV on Ni)", "before_relaxation": {"source": "a measured one from the Crystallography Open Database", "space_group": "P-1", "cell": {"a": 9.074, "b": 9.106, "c": 10.581, "alpha": 108.95, "beta": 108.14, "gamma": 90.91}, "sites": [["Ni", "2i", 0.2302, 0.2714, 0.004], ["Ni", "2i", 0.2551, 0.7817, 0.5182], ["P", "2i", 0.0904, 0.9013, 0.2567], ["P", "2i", 0.0911, 0.2268, 0.4138], ["P", "2i", 0.091, 0.4493, 0.255], ["P", "2i", 0.2398, 0.5731, 0.8905], ["P", "2i", 0.2619, 0.9171, 0.0556], ["P", "2i", 0.4135, 0.1087, 0.7854], ["P", "2i", 0.4345, 0.2504, 0.5732], ["P", "2i", 0.441, 0.5912, 0.7275], ["O", "2i", 0.0299, 0.7608, 0.5238], ["O", "2i", 0.0594, 0.2011, 0.8119], ["O", "2i", 0.0674, 0.0836, 0.2761], ["O", "2i", 0.0833, 0.3348, 0.1173], ["O", "2i", 0.0874, 0.5197, 0.7574], ["O", "2i", 0.1281, 0.3685, 0.3738], ["O", "2i", 0.1785, 0.864, 0.1423], ["O", "2i", 0.1955, 0.5984, 0.3251], ["O", "2i", 0.1966, 0.0349, 0.9981], ["O", "2i", 0.2023, 0.9088, 0.3933], ["O", "2i", 0.2462, 0.5113, 0.0023], ["O", "2i", 0.2509, 0.2247, 0.5277], ["O", "2i", 0.2603, 0.7581, 0.9358], ["O", "2i", 0.2903, 0.9804, 0.6875], ["O", "2i", 0.3127, 0.6467, 0.6381], ["O", "2i", 0.3717, 0.5256, 0.826], ["O", "2i", 0.3894, 0.2331, 0.903], ["O", "2i", 0.408, 0.3116, 0.1872], ["O", "2i", 0.4356, 0.9693, 0.1514], ["O", "2i", 0.4788, 0.4303, 0.6315], ["O", "2i", 0.4871, 0.1947, 0.7019], ["O", "2i", 0.4977, 0.8217, 0.5365]]}}, "notes_on_the_results": {"notes": ["Another state ties with parallel spins, which are shown by convention.", "The lowest orders that were compared lie within 1 meV per magnetic atom of each other, so in this method the crystal would order only below about 10 K, if at all, unless other pairs of spins couple more strongly.", "Through its 6 O, each Ni shares corners with 6 P. Through its 4 O, each P shares corners with 1 to 2 Ni and 2 to 3 P (P–O–P 129 to 150°).", "The crystal lies 6 meV per atom above another structure of this formula, a measured one (COD 2003539) in space group P2_1/c. That structure has a formation energy of −2.228 eV per atom and 13.0 Å³ per atom, and is listed with 64 atoms in its primitive cell. On its own mesh of k-points, that structure's gap is 5.1 eV in r²SCAN+U (a full calculation may find another magnetic order, and a gap that differs by about 1 eV).", "The magnetic order is undecided, since the lowest states are too close to rank with confidence.", "Occupations of the d shells' natural orbitals, out of 1 for each spin, with U = 2.4 eV on Ni: Ni1, majority 1.00 × 3, 0.99 × 2 and minority 1.00 × 3, 0.12, 0.08; Ni2, majority 1.00 × 3, 0.99 × 2 and minority 1.00 × 3, 0.12, 0.09.", "The band gap runs from the top of the valence bands at Γ in the majority spin to the bottom of the conduction bands at Γ in the other. The least direct gap within one spin lies at Γ."]}, "run_times": {"relaxation_and_ground_state": ["The learned potential PET-OMat, first guess at the structure, which DFT may not use (64 atoms): 30 s on 4 vCPUs (AMD EPYC).", "r²SCAN+U single point, 47 runs: from 17 s (64 atoms, 18 k-points, light settings) to 4.1 min (64 atoms, 4×4×4 k-mesh, spin-polarised) on 16 vCPUs (AMD EPYC), summing to 38 min.", "r²SCAN+U relaxation (64 atoms, 18 k-points, spin-polarised, 8 steps): 75 s on 16 vCPUs (AMD EPYC).", "r²SCAN+U single point with band energies, 2 runs (64 atoms, 4×4×4 k-mesh, spin-polarised): 3.0 min (bands at 76 k-points) and 3.5 min (bands at 67 k-points) on 16 vCPUs (AMD EPYC).", "Together these used 12 vCPU-hours."]}}